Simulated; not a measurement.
{"reaction": "SeH(OMe) → Se + MeOH", "what": "Reductive elimination of H–OMe from hydrido(methoxo)selenium, in the gas", "ligands": {"OMe": "methoxo"}, "about": "Each species is calculated as one uncharged molecule in vacuum, in its lowest form found, whatever its form in a real solid, liquid or vapour. Molecules are chosen to fill series, and some have never been made.", "series": ["Reductive elimination of H–OMe from MH(OMe), in the gas", "Reductive elimination of H–X from SeHX, in the gas"], "method": {"program": "The DFT code, in Gaussian basis sets, with all electrons and scalar relativity (X2C).", "structures": "Shapes, conformers and spins were searched with the learned potential OrbMol-v2. The lowest few of each spin were then relaxed in PBE0-D3(BJ), which also gave the harmonic vibrations. That used x2c-TZVPPall on C and H, and the energies' basis on other atoms.", "energies": "Single points on those structures, each with a search for lower electronic states, in x2c-TZVPPall (quadruple zeta from K on) with added diffuse functions, and with no counterpoise correction. Open shells are unrestricted, and so is a singlet where that lowers it. Each species has the spin that is lowest in ωB97M-V, which is the main method. ωB97M(2) is a double hybrid.", "CCSD(T)": "On restricted Hartree–Fock orbitals, in x2c-TZVPPall, plus MP2's change on going to x2c-QZVPPall with added diffuse functions. Hf to Hg instead have cc-pwCVTZ-PP and cc-pwCVQZ-PP, with core potentials. The valence is correlated, with any shells just under it, and the rest is frozen. It isn't extrapolated to a complete basis.", "thermal_terms": "An ideal gas at 1 bar, of rigid rotors with PBE0-D3(BJ)'s unscaled harmonic vibrations. The entropy of modes under about 100 cm⁻¹ is damped by Grimme's formula. Only one conformer counts, so entropies and free energies of floppy molecules are rough. All the methods share these terms, and the spin–orbit shift.", "charges_and_bond_orders": "Intrinsic charges and spin populations come from the DFT code's own form of intrinsic atomic orbitals, and bond orders are Wiberg–Mayer indices in similar orbitals.", "spin_orbit_coupling": "Only degenerate radicals' first-order lowering is counted, from their PBE0 orbitals, or for a free atom from the DFT code's built-in PBE atom."}, "check_against_measurements": "This reaction counts as unchecked, as the check had too few cases like it. On 16 measured enthalpies of reductive elimination (of H2, CH4, SiH4 or a halogen, mostly from groups 13 and 14), ωB97M-V is off by a mean of 11 kJ/mol (3.7%), and passes the marks that were set beforehand.", "check_of_the_search": "Of 139 random reactions that were searched again, with 2.5 times the effort and other random starts, 0 of 263 species and 2 of 32 saddles came out over 4 kJ/mol lower. The largest fall in a barrier was 41 kJ/mol (13%). The reaction enthalpies moved by a mean of 0.1 kJ/mol (0.04%). That leaves out 1 whose repeat hadn't ended.", "products_less_reactants": {"enthalpy_at_298_K_kJ_per_mol": {"ωB97M-V": 88.8, "PBE0-D3(BJ)": 97.2, "r²SCAN-D4": 103.0, "ωB97M(2)": 98.1, "CCSD(T)": 87.4}, "agreement": "The 5 values agree on its sign. They span 16 kJ/mol, or 18% of ωB97M-V's.", "its_parts_kJ_per_mol": {"ωB97M-V electronic energy": 92.5, "spin–orbit shift": -12.1, "PBE0-D3(BJ) zero-point energy": 5.6, "heating to 298 K": 2.8}, "PBE0-D3(BJ)_entropy_at_298_K_J_per_mol_K": 116, "ωB97M-V_Gibbs_energy_at_1_bar_kJ_per_mol": {"298 K": 54, "500 K": 31, "700 K": 8}, "D3(BJ)_dispersion's_part_of_PBE0's_value_kJ_per_mol": 5.2}, "barrier": {"path": "One step, in the reactant's spin, in which a hydrogen moves from the centre to the ligand, which leaves. No other mechanism was searched, and one may be faster. No saddle in the product's spin was searched, nor the crossing to it, so the real rate may be higher or lower by powers of ten.", "search": "It's the lowest found in 24 tries with the learned potential OrbMol-v2, refined in PBE0-D3(BJ). It was followed downhill to both sides in PBE0-D3(BJ) too.", "check_against_measurements": "This reaction counts as unchecked, as the check had too few cases like it. A check on 9 measured activation energies (of β-hydride elimination from alkyls of B, Al and Ga, and of the decay of SiH4, Si2H6 and GeH4) missed its marks, as only 5 gave a saddle in PBE0. With ωB97M-V added for such saddles, 9 of the same cases give one, and ωB97M-V is off by a mean of 10 kJ/mol (6.3%), and most on Si2H6, whose saddle lies under its products. Its changes between like molecules are 83% off, and too few are clear for a verdict.", "notes": ["The saddle is a singlet, and leads to products of that spin or to their complex. Reaching the triplet product needs a change of spin, and a saddle in that spin may lie lower."], "from_the_separate_reactants_to_the_saddle_without_tunnelling": {"enthalpy_at_298_K_kJ_per_mol": {"ωB97M-V": 169.4, "PBE0-D3(BJ)": 164.7, "r²SCAN-D4": 157.7, "ωB97M(2)": 166.8, "CCSD(T)": 162.9}, "agreement": "The 5 values agree on its sign. They span 12 kJ/mol, or 7% of ωB97M-V's.", "its_parts_kJ_per_mol": {"ωB97M-V electronic energy": 175.7, "spin–orbit shift": 0.0, "PBE0-D3(BJ) zero-point energy": -5.3, "heating to 298 K": -0.9}, "PBE0-D3(BJ)_entropy_at_298_K_J_per_mol_K": -5, "ωB97M-V_Gibbs_energy_at_1_bar_kJ_per_mol": {"298 K": 171, "500 K": 172, "700 K": 174}, "D3(BJ)_dispersion's_part_of_PBE0's_value_kJ_per_mol": -0.1}, "saddle_in_PBE0-D3(BJ)": {"imaginary_wavenumber_cm⁻¹": 1509, "breaking": [{"bond": "Se–H", "length_Å": 1.592, "order": 0.6}, {"bond": "Se–O", "length_Å": 1.98, "order": 0.84}], "forming": [{"bond": "O–H", "length_Å": 1.302, "order": 0.31}], "moving_hydrogen's_intrinsic_charge_e": 0.28, "centre's_intrinsic_charge_e": -0.07, "atoms_Å": "Se 0.000 0.000 0.000; H 0.215 -1.232 0.985; C -0.641 -2.715 -0.520; O -0.874 -1.716 0.462; H -1.034 -3.648 -0.111; H 0.425 -2.821 -0.734; H -1.166 -2.454 -1.440"}}, "rates": {"method": "Transition-state theory for this one path, with no tunnelling or recrossing. It's capped where the step or its reverse would outrun the collisions of hard spheres 5 Å across. No saddle in the product's spin was searched, nor the crossing to it, so the real rate may be higher or lower by powers of ten. It's the forward rate alone, in the high-pressure limit, so a small molecule at a reactor's pressure can be far slower, and a surface far faster. The rates aren't checked against measurements, and an error of 10 kJ/mol changes one 8-fold at 300 °C. The methods share their entropies, whose error can be tenfold too, and isn't in the spread.", "200 °C": {"log10_of_the_rate_per_s": {"ωB97M-V": -6.0, "PBE0-D3(BJ)": -5.5, "r²SCAN-D4": -4.7, "ωB97M(2)": -5.7, "CCSD(T)": -5.3}, "spread_across_methods_in_powers_of_ten": 1.3, "in_ωB97M-V": {"set_by": "the saddle", "ΔH_kJ_per_mol": 169, "log10_of_the_prefactor_of_exp(−ΔH/RT)_per_s": 12.6}}, "300 °C": {"log10_of_the_rate_per_s": {"ωB97M-V": -2.7, "PBE0-D3(BJ)": -2.2, "r²SCAN-D4": -1.6, "ωB97M(2)": -2.4, "CCSD(T)": -2.1}, "spread_across_methods_in_powers_of_ten": 1.1, "in_ωB97M-V": {"set_by": "the saddle", "ΔH_kJ_per_mol": 168, "log10_of_the_prefactor_of_exp(−ΔH/RT)_per_s": 12.6}}, "400 °C": {"log10_of_the_rate_per_s": {"ωB97M-V": -0.3, "PBE0-D3(BJ)": 0.0, "r²SCAN-D4": 0.6, "ωB97M(2)": -0.1, "CCSD(T)": 0.2}, "spread_across_methods_in_powers_of_ten": 0.9, "in_ωB97M-V": {"set_by": "the saddle", "ΔH_kJ_per_mol": 167, "log10_of_the_prefactor_of_exp(−ΔH/RT)_per_s": 12.7}}}, "species": [{"species": "SeH(OMe)", "name": "hydrido(methoxo)selenium", "formula": "CH4OSe", "spin": "singlet", "starts_relaxed": {"by the learned potential": 32, "by DFT, until clearly higher": 3}, "in_PBE0-D3(BJ)": {"bonds_to_the_centre": [{"ligand": "H", "count": 1, "distances_Å": {"Se–H": 1.477}, "bond_order": 0.96, "relaxed_force_constant_N_per_m": 323, "ligand's_intrinsic_charge_e": 0.06}, {"ligand": "OMe", "count": 1, "distances_Å": {"Se–O": 1.793}, "bond_order": 0.89, "relaxed_force_constant_N_per_m": 348, "ligand's_intrinsic_charge_e": -0.33}], "angles_degrees": {"H–Se–O": [97]}, "centre's_charge_e": {"intrinsic": 0.27, "Bader": 0.59}, "dipole_moment_D": 1.39, "highest_filled_level_eV": -6.79, "orbital_gap_eV": 5.56, "zero_point_energy_kJ_per_mol": 129.5, "entropy_at_298_K_J_per_mol_K": 299, "strongest_harmonic_infrared_bands_[cm⁻¹,km/mol]": [[625, 32], [1077, 94], [2355, 33], [3017, 49], [3088, 33]], "atoms_Å": "Se 0.000 0.000 0.000; H -1.099 -0.831 0.532; C -0.287 -1.133 -2.443; O -0.571 0.037 -1.699; H -0.846 -1.994 -2.062; H 0.780 -1.370 -2.435; H -0.605 -0.926 -3.466"}}, {"species": "Se", "name": "selenium atom", "formula": "Se", "spin": "triplet", "⟨S²⟩_in_ωB97M-V": 2.003, "spins_tried": ["singlet", "triplet"], "electronic_energies_of_other_low_spins_over_this_one_kJ_per_mol": {"broken-symmetry singlet (a mixture of spins, with ⟨S²⟩ = 1.01 in ωB97M-V)": {"ωB97M-V": 37.3, "PBE0-D3(BJ)": 37.9, "r²SCAN-D4": 34.9, "ωB97M(2)": 42.4}}, "in_PBE0-D3(BJ)": {"centre's_intrinsic_spin_population": 2.0, "dipole_moment_D": 0.0, "highest_filled_level_eV": -6.86, "orbital_gap_eV": 2.66, "zero_point_energy_kJ_per_mol": 0.0, "entropy_at_298_K_J_per_mol_K": 177, "atoms_Å": "Se 0.000 0.000 0.000"}}, {"species": "MeOH", "name": "methanol", "formula": "CH4O", "smiles": "CO", "spin": "singlet"}], "run_times": ["search over shapes, conformers and spins, with the learned potential OrbMol-v2, 2 runs (6 to 7 atoms): 13 to 38 s each on 4 vCPUs (AMD EPYC).", "PBE0-D3(BJ) relaxations and vibrations, in the DFT code, 3 runs (1 to 7 atoms): 16 to 131 s each on 4 vCPUs (AMD EPYC).", "single points in four functionals, with PBE0's charges and bond orders, in the DFT code, 5 runs (1 to 7 atoms): 11 to 90 s each on 4 vCPUs (AMD EPYC).", "CCSD(T) in a triple-zeta basis, and MP2 in a quadruple-zeta one, in the DFT code, 2 runs (7 atoms): 21 to 26 s each on 8 vCPUs (AMD EPYC).", "CCSD(T) in a triple-zeta basis, and MP2 in a quadruple-zeta one, in the DFT code, 2 runs (1 to 6 atoms): 5 to 7 s each on 4 vCPUs (AMD EPYC).", "search for the saddle point, with the learned potential OrbMol-v2 (7 atoms): 108 s on 4 vCPUs (AMD EPYC).", "PBE0-D3(BJ) saddle search and vibrations, in the DFT code (7 atoms): 143 s on 4 vCPUs (AMD EPYC)."]}